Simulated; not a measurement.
{"title": "Diffusion of Zr through Os, by vacancies", "series": ["Guests in Os, on the host's site", "Zr in elemental metals, on the host's site"], "method": "Plane-wave PAW DFT in our DFT code, in a neutral periodic cell of the ideal crystal, of fixed size, at 0 K, with no zero-point energy or spin–orbit coupling. The learned potential PET-OMat-S 1.0 proposed starting structures, and gives none of the values. r²SCAN relaxed them with quicker settings: a 3×3×2 k-mesh, a smearing of 0.2 eV, coarser grids, larger cores for a host's late metals, and plane waves that fade out around 390 eV. r²SCAN's energies are single points at those structures, on a 6×6×5 mesh (interpolated from a coarser one) with that cutoff at 570 eV and a search for lower electronic and magnetic states, and are extrapolated from a smearing of 0.1 eV to none. PBEsol, RPBE and optB86b-vdW gave single points on the coarse mesh, with spin only where r²SCAN has moments and with those structures stretched to each one's own lattice, and take r²SCAN's correction for the mesh. As a second code, VASP repeated r²SCAN's single points on the coarse mesh, at 600 eV and with its own PAW datasets, and takes the same correction. It's left out where its run seems to have lost the guest's moment, or didn't converge.", "search": "The potential found 7 forms and tried 34 paths between them. r²SCAN then made 8 relaxations, screened the saddles that could matter by single points, and made 6 climbing-image elastic bands, from bent starts. No saddle's vibrations were calculated. The search allows one vacancy, within 4.9 Å of the guest, and at most one host atom on a wrong site, so it leaves out clusters of vacancies. This is diffusion through the perfect lattice, while in a real film grain boundaries are often much faster.", "definitions": "The migration barrier is the highest saddle of the lowest path found on which the guest can travel without end, over the defect's lowest form. The pair has to travel as a whole, so the vacancy must also get round the guest, or leave it and come back. A binding energy is positive where the two attract. The activation energies are the highest saddle over the lone guest on its site, with and without the cost of making the vacancy, and hold at low temperature while few guests are paired. But where a vacancy costs less than the binding energy, most guests on these sites are paired in equilibrium, so the one with equilibrium vacancies counts from the pair, and equals the migration barrier. Clusters aren't allowed for. A guest that prefers another sort of site has to pay that difference too. A removed host atom joins the host. A relaxation volume is by how much the defect would swell the crystal at a fixed shape (which the bulk modulus also assumes), and directions are on the conventional cell's three axes.", "known_errors": "Against measurements, the main method's activation energies were 7% off on average (0.23 eV, and at worst 32% too low, for Pt in Pt) for self-diffusion in 9 metals, and 6% off on average (0.22 eV, and at worst 17% too high, for Al in Zr) for 14 solutes in Ni, W, Ti and Zr. Differences between guests in one host were off by 0.28 eV, which is 74% of their mean size, and 10 of the 11 over 0.3 eV had the right sign. That misses our mark for the differences. The barrier wasn't checked apart from the other terms. In tests, a final mesh 1.6 times as dense moved 9 barriers by 0.01 eV on average (0.4% of their size, and 0.03 eV at most), and 21 vacancies' formation energies by 0.03 eV on average (1.4% of their size, and 0.13 eV at most). Cells of twice the size moved 14 barriers by 0.09 eV on average (3.0% of their size, and 0.39 eV at most), and 12 vacancies' formation energies by 0.07 eV on average (2.3% of their size, and 0.29 eV at most). VASP in our DFT code's place moved 7 barriers by 0.01 eV on average (0.3% of their size, and 0.02 eV at most), and 4 vacancies' formation energies by 0.01 eV on average (0.3% of their size, and 0.02 eV at most). The search can miss a lower path or form. Of 53 routes that a test searched again, twice as hard and with other potentials, 4 ended with a saddle or a resting form over 0.1 eV lower, and 2 with one that much higher, by up to 23% of the barrier. Binding energies are less sure in proportion. The denser mesh moved 7 of them by 0.03 eV on average (9% of their size, and 0.06 eV at most), and the larger cells moved 10 by 0.04 eV (10%, and 0.14 eV at most).", "host": {"name": "Os", "structure": "hexagonal close-packed", "space_group": "P6_3/mmc (194)", "r²SCAN lattice constants, Å": [2.738, 2.738, 4.318], "r²SCAN bulk modulus, GPa": 427, "supercell": "96 sites, at least 10.95 Å from their images"}, "values": {"migration barrier, eV": {"r²SCAN": 3.14, "PBEsol": 3.17, "RPBE": 2.91, "optB86b-vdW": 3.01, "r²SCAN in VASP": 3.15}, "vacancy's formation energy, eV": {"r²SCAN": 3.27, "PBEsol": 3.48, "RPBE": 3.08, "optB86b-vdW": 3.31, "r²SCAN in VASP": 3.27}, "activation energy with equilibrium vacancies, eV": {"r²SCAN": 5.91, "PBEsol": 6.17, "RPBE": 5.54, "optB86b-vdW": 5.87, "r²SCAN in VASP": 5.91}, "binding energy of the lowest pair, eV": {"r²SCAN": 0.51, "PBEsol": 0.48, "RPBE": 0.45, "optB86b-vdW": 0.44, "r²SCAN in VASP": 0.51}, "activation energy at a fixed concentration of vacancies, eV": {"r²SCAN": 2.64, "PBEsol": 2.69, "RPBE": 2.46, "optB86b-vdW": 2.57, "r²SCAN in VASP": 2.64}, "r²SCAN binding energy of a pair 4.71 Å apart, partly with the quicker settings, eV": 0.0, "the path's highest hop that moves the guest": {"in which": "the guest moves 2.32 Å", "its top over the lowest pair, eV": {"r²SCAN": 1.44, "PBEsol": 1.44, "RPBE": 1.35, "optB86b-vdW": 1.44, "r²SCAN in VASP": 1.44}}, "directions": "That barrier is for travel within the (0 0 1) plane or any equivalent. A vacancy that goes further than 4.9 Å from the guest wasn't tried, and might open more directions at that barrier.", "migration barrier in all three dimensions (an upper bound), eV": {"r²SCAN": 3.27, "PBEsol": 3.31, "RPBE": 3.05, "optB86b-vdW": 3.13, "r²SCAN in VASP": 3.28}, "agreement": "r²SCAN, PBEsol, RPBE and optB86b-vdW put the migration barrier from 2.91 to 3.17 eV, a spread of 8% of r²SCAN's value."}, "rates": {"about": "Each is log₁₀ of a rate in s⁻¹, as ν exp(−E/kT) with that functional's energy. ν is 3.3 THz, the frequency in a sine-shaped well of the limiting hop's r²SCAN height, length and mass. That leaves out the entropy and the number of equivalent hops, which can add two or more decades, and an error of 0.1 eV is 0.75 decades at 400 °C.", "one pair's passages over the highest saddle": {"100 °C": {"r²SCAN": -29.9, "PBEsol": -30.3, "RPBE": -26.8, "optB86b-vdW": -28.1}, "400 °C": {"r²SCAN": -11.0, "PBEsol": -11.2, "RPBE": -9.3, "optB86b-vdW": -10.0}, "800 °C": {"r²SCAN": -2.2, "PBEsol": -2.4, "RPBE": -1.2, "optB86b-vdW": -1.6}}, "one guest atom's, with equilibrium vacancies": {"100 °C": {"r²SCAN": -67.3, "PBEsol": -70.8, "RPBE": -62.2, "optB86b-vdW": -66.8}, "400 °C": {"r²SCAN": -31.7, "PBEsol": -33.7, "RPBE": -28.9, "optB86b-vdW": -31.5}, "800 °C": {"r²SCAN": -15.2, "PBEsol": -16.4, "RPBE": -13.5, "optB86b-vdW": -15.1}}}, "the lowest form, in r²SCAN": {"form": "The guest is on a site of Os, 0.23 Å from its centre. Empty site: Os (2.4 Å from the guest).", "guest's nearest atoms' distances, Å": {"Os": [2.67, 2.67, 2.71, 2.71, 2.8, 2.8, 2.82, 2.88, 2.88, 2.89, 2.89]}, "guest's Bader charge, e": 1.68, "guest's Bader volume, Å³": 11.5, "guest's moment, μB": 0.0, "relaxation volume, Å³": 1.8, "atoms around the guest (x y z from it, Å)": "Os -1.56 -0.74 2.04; Os -0.14 1.72 2.04; Os 1.30 -2.36 -0.23; Os 2.70 0.05 -0.23; Os -1.50 -2.35 -0.18; Os 1.29 2.47 -0.18; Os 1.28 -0.74 -2.40; Os -1.48 -0.73 -2.36; Os -0.11 1.65 -2.36; Os -2.88 0.07 -0.19; Os -1.50 2.46 -0.19"}, "the highest saddle, in r²SCAN": {"on a hop in which": "an atom of Os moves 2.65 Å", "that atom's nearest atoms' distances, Å": {"Os": [2.42, 2.46, 2.47, 2.56, 2.85, 2.85, 2.85, 2.85]}, "guest's nearest atoms' distances, Å": {"Os": [2.69, 2.69, 2.73, 2.74, 2.75, 2.76, 2.82, 2.83, 2.87, 2.9, 2.93]}, "guest's Bader charge, e": 1.66, "guest's Bader volume, Å³": 11.4, "guest's moment, μB": 0.0, "relaxation volume, Å³": 5.1, "atoms around the guest (x y z from it, Å)": "Os 1.19 -0.85 -2.26; Os 1.19 -0.85 2.26; Os 1.16 -2.47 0.00; Os 1.16 2.48 0.00; Os -0.22 1.63 -2.21; Os -0.22 1.63 2.21; Os -1.60 -0.78 -2.20; Os -1.60 -0.78 2.20; Os -1.59 -2.39 0.00; Os -1.62 2.40 0.00; Os -2.93 0.01 0.00"}, "path": {"about": "Energies here are r²SCAN's with the quicker settings, over form A, which is the lowest with the final ones. These hops can be repeated without end, and each round advances the guest by 2.37 Å along [1 -1 0] on average.", "forms": {"A": {"energy, eV": 0.0, "form": "The guest is on a site of Os, 0.23 Å from its centre. Empty site: Os (2.4 Å from the guest)."}, "B": {"energy, eV": 0.14, "form": "The guest is on a site of Os, 0.21 Å from its centre. Empty site: Os (2.5 Å from the guest)."}, "C": {"energy, eV": 0.55, "form": "The guest is on a site of Os, 0.01 Å from its centre. Empty site: Os (4.7 Å from the guest)."}, "D": {"energy, eV": 0.56, "form": "The guest is on a site of Os, 0.0 Å from its centre. Empty site: Os (4.7 Å from the guest)."}}, "hops": [{"from": "B", "to": "C", "in which": "an atom of Os moves 2.65 Å", "top, eV": 3.21}, {"from": "C", "to": "B", "in which": "an atom of Os moves 2.65 Å", "top, eV": 3.21}, {"from": "B", "to": "D", "in which": "an atom of Os moves 2.67 Å", "top, eV": 3.14}, {"from": "D", "to": "B", "in which": "an atom of Os moves 2.67 Å", "top, eV": 3.14}, {"from": "B", "to": "B", "in which": "the guest moves 2.32 Å", "top, eV": 1.5}]}, "run_times": ["r²SCAN relaxation of the perfect supercell, in our DFT code (96 atoms): 90 s on 16 vCPUs (AMD EPYC).", "r²SCAN single points at the full cutoff, on the fine mesh with a search for lower electronic states, and on the coarse mesh, in our DFT code, 2 runs (95 to 96 atoms): 1,422 to 1,762 s each on 16 vCPUs (AMD EPYC).", "single points in PBEsol, RPBE, optB86b-vdW, in our DFT code, 2 runs (95 to 96 atoms): 238 to 382 s each on 8 vCPUs (AMD EPYC).", "relaxations of a reference crystal or molecule in each functional, in our DFT code, 4 runs (2 atoms): 12 to 30 s each on 8 vCPUs (AMD EPYC, Intel Xeon).", "a search for forms and paths with the learned potential PET-OMat-S 1.0, which only proposes structures (95 atoms): 158 s on 8 vCPUs (Intel Xeon).", "a stretch of the search for the lowest path, which is many r²SCAN relaxations and elastic bands, in our DFT code (95 atoms): 144 s on one H100.", "r²SCAN single points at the full cutoff, on the fine mesh with a search for lower electronic states, and on the coarse mesh, in our DFT code, 6 runs (95 to 96 atoms): 44 to 55 s each on one H100.", "single points in PBEsol, RPBE, optB86b-vdW, in our DFT code, 2 runs (95 to 96 atoms): 18 to 42 s each on one H100.", "a search for single sites' forms with the learned potential PET-OMat-S 1.0, which only proposes structures, 2 runs (95 to 96 atoms): 29 to 122 s each on 4 vCPUs (AMD EPYC, Intel Xeon).", "r²SCAN relaxations of one site, in our DFT code, 2 runs (95 to 96 atoms): 135 to 182 s each on 8 vCPUs (AMD EPYC, AMD EPYC 9755)."]}